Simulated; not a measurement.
{"formula": "Sr2Ir2Al3", "space_group": "C2/m", "property": "plasma frequency and Fermi velocity", "method": {"name": "r²SCAN", "program": "The DFT code and BoltzTraP2 26.3.1", "known_error": "In our tests on 28 metals, its plasma frequencies missed the measured ones by 13% in the median and were mostly too high, most of all in the magnets Fe and FeSn, at 1.7 and 2.6 times the measured."}, "notes": ["BoltzTraP2 interpolated the bands from 2732 irreducible k-points. The sums over the Fermi surface are at 300 K, without spin–orbit coupling. The plasma frequency is Drude's, unscreened. All electrons are taken to have one mean free path λ, which isn't calculated. Correlations that make electrons heavier are left out."], "structure": {"cell": {"a": 11.464, "b": 4.088, "c": 7.539, "beta": 120.26}, "sites": [["Sr", "4i", 0.3608, 0, 0.233], ["Ir", "4i", 0.3749, 0, 0.79], ["Al", "2a", 0, 0, 0], ["Al", "4i", 0.1615, 0, 0.4319]], "relaxed_in": "r²SCAN", "starting_structure": "a calculated one from the Alexandria database"}, "values": {"plasma_frequency_eV": 3.13, "rms_fermi_velocity_1e5_m_per_s": 4.07, "resistivity_times_mean_free_path_1e-16_ohm_m2": 22.1, "lowest_plasma_frequency_eV": 2.09, "highest_plasma_frequency_eV": 3.99, "resistivity_times_mean_free_path_along_best_axis_1e-16_ohm_m2": 15.2, "resistivity_times_mean_free_path_along_worst_axis_1e-16_ohm_m2": 41.6}, "ground_state": {"method": "r²SCAN", "program": "dft", "energy_above_hull_meV_per_atom": 21, "magnetic_order": "none"}, "notes_on_the_results": {"notes": ["The plasma frequency is 3.99 eV along b, 3.01 at 24° from [101] and 2.09 at 3° from [10−1], with a root mean square of 3.13. On their own k-mesh, these sums have 0.49 states per eV and atom at the Fermi level.", "The resistivity times λ is 15.2 × 10⁻¹⁶ Ω m² along b, 21.7 at 20° from [101] and 41.6 at 7° from [10−1], with a harmonic mean of 22.1."]}, "run_times": {"this_property": ["r²SCAN single point with band energies, 8 runs (7 atoms, 288 k-points): from 8 s (bands at 128 k-points) to 18 s (bands at 1,366 k-points) on 16 vCPUs (AMD EPYC), summing to 96 s.", "BoltzTraP2, band interpolation and Boltzmann transport, 4 runs (7 atoms, 4 bands): from 3 s (128 irreducible k-points) to 41 s (2,732 irreducible k-points) on 4 vCPUs (AMD EPYC), summing to 52 s.", "Together these used 29 vCPU-minutes."]}}